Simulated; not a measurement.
{"formula": "SrCa3Ge2", "space_group": "Pmc2_1", "property": "point defect", "of": {"defect": "Ge vacancy", "site": ["Ge", "2a", 0, 0.3563, 0.7557]}, "method": {"name": "HSE06 supercell at one k-point, with the atoms held where r²SCAN left them after a search in PBEsol, and corrected for its size", "program": "VASP 6.6.1, with our DFT code for the band gap and the permittivities, our DFT code for the step to the valence-band top, and pydefect 0.10.1 for the correction", "known_error": "Seven anion vacancies' levels were 0.5 eV from measured ones on average. Any check of this hybrid's levels against measurement, here or in the notes, used r²SCAN's step from the supercell's highest filled level to the valence-band top. None was repeated with the hybrid's own step, which is used here. That step is calculated in our DFT code, and is taken to be the same in VASP."}, "notes": ["Charges from +4 to 0 were calculated, in a supercell of 48 atoms whose images lie 12.0 Å apart. There, at one mean-value k-point, away from Γ, VASP relaxed eleven defect structures with PBEsol, and then, with r²SCAN, the best at each charge that the defect held. A relaxation stops, often at its first step in the second functional, once it is predicted to gain under 4 meV more in the first or 8 meV in the second, and that gain is counted. One that runs out of steps may have up to 50 meV left. The size correction (after Kumagai and Oba) uses a static permittivity of 23 to 26 by axis. Of two sites it is on the one that is lowest at a charge of +4, by 0.15 eV in PBEsol. Its other charges were started only there, and on another site its levels may differ.", "Each charge's spin was chosen at a k-point that splits degenerate levels, and in PBEsol unless another came close there, so a higher one may be the true one."], "caution": "Some of these results are doubtful; see the notes after them.", "values": {"host_band_gap_eV": 0.82, "stable_charges": [2, 1, 0], "further_charges_may_be_stable": true, "transition_levels": [{"charges": "+2/+1", "above_valence_band_eV": 0.61, "below_conduction_band_eV": 0.21}, {"charges": "+1/0", "above_valence_band_eV": null, "below_conduction_band_eV": null}]}, "structure": {"cell": {"a": 4.894, "b": 9.051, "c": 7.909}, "sites": [["Sr", "2a", 0, 0.071, 0], ["Ca", "2a", 0, 0.33, 0.3693], ["Ca", "2b", 0.5, 0.1798, 0.6684], ["Ca", "2b", 0.5, 0.4262, 0.0429], ["Ge", "2a", 0, 0.3563, 0.7557], ["Ge", "2b", 0.5, 0.1489, 0.2795]], "relaxed_in": "r²SCAN", "starting_structure": "a calculated one from the Alexandria database"}, "ground_state": {"method": "r²SCAN", "program": "our DFT code", "energy_above_hull_meV_per_atom": 6, "magnetic_order": "none"}, "notes_on_the_results": {"notes": ["VASP then ran HSE06 on four of the defect's structures and on the perfect cell, with the atoms held. Those are the states that were stable in r²SCAN or might become so, and the hybrid hasn't tested any other charge. The valence-band top is the perfect cell's highest level, moved by HSE06's own step from its k-point to the true top, and the gap of 0.8 eV is HSE06's by our DFT code. The step from the perfect cell's highest filled level to the valence-band top is 0.12 eV, by two HSE06 runs in our DFT code on r²SCAN's structures: the perfect supercell at its one k-point, and the crystal's own cell on a k-mesh. Having only one k-point shifts that level, usually downwards through the exact exchange, and counting the step from it cancels that error.", "A carrier is widely spread in the hybrid. In so small a cell its exchange with itself and the size correction then make its level too deep, so that isn't settled.", "As the Fermi level rises through the gap, the defect's charge goes from +2 to +1, then 0. (+2/+1) lies 0.61 eV above the valence-band top and 0.21 eV below the conduction-band bottom. (+1/0) isn't settled, and came out 0.81 eV above the valence-band top and 0.00 eV below the conduction-band bottom. No negative state was found to be stable in the gap.", "Counting from the valence-band top, the study from r²SCAN's energies, in the same gap, has (+2/+1) at 0.48 eV; (+1/0) at 0.80 eV.", "At a charge of +2, its 8 nearest Ca (at first 2.98 to 3.56 Å away) move by up to 0.3 Å outwards and 0.1 Å inwards, and its nearest Sr (at first 3.23 Å away) moves about 0.05 Å outwards. At a charge of +1, with one unpaired electron and 62% of the atoms' spin on four Ca and two Sr, its 8 nearest Ca (at first 2.98 to 3.56 Å away) move by up to 0.3 Å outwards and 0.2 Å inwards, and its nearest Sr (at first 3.23 Å away) moves by under 0.05 Å on average. At a charge of 0, with two unpaired electrons and 61% of the atoms' spin on six Ca and one Sr, its 8 nearest Ca (at first 2.98 to 3.56 Å away) move by up to 0.2 Å outwards and 0.3 Å inwards, and its nearest Sr (at first 3.23 Å away) moves about 0.05 Å outwards.", "At a charge of 0 a carrier has a wide orbital, which in so small a cell gains up to 0.09 eV too much by exchange with itself, so it may be bound that much less.", "No run was made at a negative charge, since the search stops where PBEsol shows no level of the defect's own for more electrons, so such a state isn't ruled out.", "The remaining notes are on the crystal's structure and ground state.", "At its size, the gap in r²SCAN is typically 20 to 40% too narrow, by our tests, and can be under half the real one."]}, "run_times": {"this_property": ["Our DFT code, r²SCAN single point (12 atoms, 45 k-points): 31 s on 4 vCPUs (Intel Xeon).", "Our DFT code, HSE06 single point with band energies (12 atoms, 54 k-points, bands at 2 k-points): 3.1 min on 16 vCPUs (AMD EPYC).", "Our DFT code, r²SCAN single point with band energies (12 atoms, 72 k-points, bands at 4 k-points): 28 s on 4 vCPUs (Intel Xeon).", "Our DFT code, r²SCAN DFPT Γ-point phonons, permittivity and Born charges with their ground state (12 atoms, 108 k-points, further k-points of its own for the field's response): 2.1 min on 16 vCPUs (AMD EPYC).", "pydefect, finite-size charge corrections, 15 runs: 2 to 3 s each on 4 vCPUs (AMD EPYC), summing to 34 s.", "Our DFT code, HSE06 single point of the perfect supercell for the step to the valence-band top (48 atoms, 1 k-point): 58 s on 16 vCPUs (Intel Xeon).", "Our DFT code, HSE06 single point with band edges for the step to the valence-band top (12 atoms, 60 k-points): 74 s on 16 vCPUs (Intel Xeon).", "Its runs, timed or not, include those on the perfect crystal, and the semilocal search for the defect's structures."]}}